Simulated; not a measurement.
{"fragment": "H", "formula": "H", "covered_by": "O*, 16 in the cell, or 11.8 a nm²", "face": "Ru(10-15)", "about": "Part of a network of reactions for the thermal atomic layer deposition of Ru on itself. The slab was cut from the crystal at rev-vdW-DF2's lattice (a = 2.711, c = 4.276 Å), and is 7.2 Å thick, with its lowest 50% of atoms held. It has narrow (0001) terraces, between steps of both close-packed sorts. In rev-vdW-DF2's tests of this slab with Cl, CO and an adatom, a finer k-mesh than the energies' moved an energy of adsorption by up to 0.01 eV (0.6%), a wider cell (where the site was the same) by 0.01 eV (0.6%), and more held layers by 0.13 eV (7.0%), where the percentages are of those energies' mean size.", "method": "Plane-wave PAW DFT in our DFT code. rev-vdW-DF2 made the structures and vibrations, from starts that learned potentials proposed, and r²SCAN+rVV10, optB88-vdW and RPBE are single points on those structures. optB88-vdW is close kin to rev-vdW-DF2, so their agreement shows little. RPBE has no dispersion, so it binds large fragments too weakly, to the slab and to each other. A star marks what is adsorbed. Energies are electronic, with no zero-point energy unless they say so. PET-MAD ran with D3 dispersion. The slab is Ru80, with its lowest 40 atoms held, in a cell of 1.35 nm² by 22.5 Å, with a dipole correction. Its k-mesh is 2×2 shifted for structures and 3×3 for energies, which are extrapolated from a Gaussian smearing of 0.2 eV. Each energy had a search for lower electronic states. rev-vdW-DF2's also tested for a magnet, and the other methods have spin only where it found one. In a bond or a structure the slab's atoms are marked (s) and the layer's (l), and z is from the slab's highest atom under the layer alone. Atoms count as bonded within 1.22 times the sum of their covalent radii plus 0.1 Å, and hollows of different stacking aren't told apart. Wavenumbers are with the slab held still, so by the reduced mass the stretch of a bond to one of its atoms is too low, by up to about half where that atom is much the lighter. The layer is held still too, so the stretch of a heavy atom's bond to one of its light atoms can be several times too low. The layer's copies are spectators, and whatever the equation names is added to them. Every structure has that same count, which stay whole on the slab but are arranged anew, and its energy is taken against the layer alone, as its own search arranged it, which needn't be the lowest way. What is added can squeeze the spectators into the rest of a small cell, which can cost more than on a wide face at this coverage. Only a metal atom that is added, bare or in a complex, may bond to spectators, and not if one of its ligands is their like. Any other bond to one counts as another species, and so as another step. Whether such a layer would form, or last at a process's temperature, isn't tested here.", "the_layer_alone_in_rev-vdW-DF2": {"copies_by_their_bonds": {"O to 3 Ru": 12, "O to 2 Ru": 4}}, "known_errors": ["Against 9 binding energies of H, O and small molecules on Ru, Rh and Ir, derived from measurements, the mean absolute error was 0.33 eV (29% of the mean size) in rev-vdW-DF2, 0.49 (43%) in r²SCAN+rVV10, 0.33 (29%) in optB88-vdW and 0.29 (25%) in RPBE. In rev-vdW-DF2, all of them were too strong. RPBE's error is mostly that of NH₃ and two alkanes, which it binds too weakly or not at all. In rev-vdW-DF2, 7 differences between them of over 0.2 eV (0.61 on average) were 25% off, and 100% had the right sign. So rev-vdW-DF2 missed our pass mark (0.2 eV and 25%, with differences under 50% off and 85% right in sign). Trends between faces are barely tested. No measured case had a halogen, a precursor or a large ligand, or was on Mo or a compound.", "That check is of clean faces. Among spectators only two values were checked, water's binding among O on Ru and CO's barrier to burning among O on Rh (with 0.44 of a layer, against the measured 0.5), and the mean absolute error was 0.18 eV (20% of the mean size) in rev-vdW-DF2, 0.33 (37%) in r²SCAN+rVV10, 0.18 (21%) in optB88-vdW and 0.27 (30%) in RPBE. These are too few for a pass.", "A lower arrangement may exist. A fragment that is no step's reactant has seldom had such a start.", "Of 161 random states and tops on covered faces, a search twice as long from another seed found one lower by over 0.1 eV for 29 (18%), by 1.12 eV at most, and only a higher one for 25. It found one for 1 of the 2 that had none.", "In 14 random cases with no spin in the narrower cells, VASP's r²SCAN+rVV10 gave the saddles' heights over their two ends within 0.008 eV of this program's on average (1.0% of their mean size), and 0.04 eV at worst."], "search": "The learned potential PET-MAD relaxed 64 starts, and then 48 changes to the lowest. Some were set aside, as it bonded to a spectator (7 starts). Another learned potential relaxed the lowest again. DFT relaxed 5 of the proposed structures.", "reaction": "0.5 H2(g) → H*", "its_energy_eV": {"covered": {"rev-vdW-DF2": -0.13, "r²SCAN+rVV10": -0.18, "optB88-vdW": -0.02, "RPBE": 0.1, "range": "0.28 eV, 260% of their mean size (0.16 eV without RPBE)", "signs": "differ, but only by RPBE's"}, "clean": {"rev-vdW-DF2": -0.64, "r²SCAN+rVV10": -0.76, "optB88-vdW": -0.61, "RPBE": -0.53}}, "rise_from_the_clean_face_eV": {"rev-vdW-DF2": 0.52, "r²SCAN+rVV10": 0.58, "optB88-vdW": 0.59, "RPBE": 0.63, "range": "0.11 eV, 19% of their mean size (0.07 eV without RPBE)", "signs": "agree"}, "in_rev-vdW-DF2": {"bonded": "H to 3 Ru", "bonded_on_the_clean_face": "H to 2 Ru", "bonds_to_the_slab_Å": {"H1–Ru(s)": [1.79, 1.92, 1.92]}, "bader_charge_e": -0.21, "work_function_eV": {"the_layer_alone": 6.55, "with_it": 6.4}, "wavenumbers_cm-1": "737 1009 1271", "to_the_nearest_spectators_Å": ["H1–O(l) 2.63", "H1–O(l) 2.70", "H1–O(l) 2.98"], "structure_Å": "H1 0.00 0.00 -0.13; Ru(s) -0.20 -0.04 -1.91; Ru(s) 1.26 1.45 -0.12; Ru(s) 1.54 -1.16 -0.12; O(l) -2.53 -0.31 0.50; O(l) 2.47 0.26 0.95; O(l) -1.57 2.53 -0.23"}, "run_times": ["a search for a fragment's layers with the learned potential PET-MAD (112 atoms): 3,385 s on 16 vCPUs (AMD EPYC).", "anneals by molecular dynamics, and relaxations with a learned potential, and not DFT (96 atoms): 122 s on one shared H100.", "relaxations with a learned potential, and not DFT, 2 runs (96 to 97 atoms): 2 to 3 s each on one shared H100.", "rev-vdW-DF2 relaxation of a slab in our DFT code, 10 runs (96 to 97 atoms): 97 to 316 s each on 16 vCPUs (AMD EPYC, Intel Xeon).", "rev-vdW-DF2 single point on a slab in our DFT code, with a search for lower electronic states, 3 runs (96 to 97 atoms): 80 to 1,880 s each on 16 vCPUs (AMD EPYC, Intel Xeon).", "a search for a fragment's poses with the learned potential PET-MAD (81 atoms): 66 s on 16 vCPUs (AMD EPYC).", "a search for a fragment's poses among spectators with the learned potential PET-MAD (97 atoms): 270 s on 16 vCPUs (AMD EPYC).", "r²SCAN+rVV10 single point on a slab in our DFT code, with a search for lower electronic states, 2 runs (96 to 97 atoms): 247 to 348 s each on 16 vCPUs (AMD EPYC).", "optB88-vdW single point on a slab in our DFT code, with a search for lower electronic states, 2 runs (96 to 97 atoms): 80 to 243 s each on 16 vCPUs (AMD EPYC, Intel Xeon).", "RPBE single point on a slab in our DFT code, with a search for lower electronic states, 2 runs (96 to 97 atoms): 84 to 104 s each on 16 vCPUs (AMD EPYC).", "rev-vdW-DF2 force constants of an adsorbate by finite differences in our DFT code (97 atoms): 151 s on 16 vCPUs (AMD EPYC)."]}